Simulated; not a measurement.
{"formula": "Na2BaThF8", "space_group": "C2", "property": "Bader charges", "method": {"name": "r²SCAN, with Bader's analysis of the density", "program": "our DFT code", "known_error": "In our tests on over 100 crystals, our DFT code's and VASP's mean charges of an element differed by 0.01 e in the median, and by about 0.3 e at most, in perchlorates, where our DFT code's match a calculation with all the electrons."}, "notes": ["A Bader charge is not an oxidation state: in a salt it's usually smaller, and in an alloy it also counts how the atoms share the space.", "Our own script averages the atoms' charges, and gives any maximum of the density on a bond between two like atoms of a non-metal or metalloid to those atoms.", "The values leave out spin–orbit coupling.", "The remaining notes are on the crystal's structure and ground state.", "The gap of a halide in r²SCAN is typically 25 to 35% too narrow, by our tests.", "With spin–orbit coupling a gap in r²SCAN is usually too narrow, so it needn't be nearer the real one than the gap without."], "caution": "The crystal's structure or ground state is in some doubt; see the notes after the results.", "values": {"mean_charges_e": {"Na": 0.91, "Ba": 1.73, "Th": 3.02, "F": -0.82}, "mean_basin_volumes_Å3": {"Na": 8.7, "Ba": 23.5, "Th": 17.0, "F": 16.8}}, "structure": {"cell": {"a": 7.632, "b": 11.867, "c": 5.652, "beta": 130.31}, "sites": [["Na", "2a", 0, 0, 0], ["Na", "2b", 0, 0.1818, 0.5], ["Ba", "2a", 0, 0.4608, 0], ["Th", "2b", 0, 0.721, 0.5], ["F", "4c", 0.1272, 0.8686, 0.8481], ["F", "4c", 0.18, 0.2958, 0.4041], ["F", "4c", 0.2246, 0.576, 0.5157], ["F", "4c", 0.2315, 0.6306, -0.0135]], "relaxed_in": "r²SCAN", "starting_structure": "a calculated one from the Alexandria database"}, "ground_state": {"method": "r²SCAN", "program": "our DFT code", "energy_above_hull_meV_per_atom": 13, "magnetic_order": "none"}, "notes_on_the_results": {"notes": ["The remaining notes are on the crystal's structure and ground state.", "The crystal's relaxation moved far from the starting structure."]}, "run_times": {"this_property": ["Our DFT code, r²SCAN single point with Bader charges (12 atoms, 200 k-points): 49 s on 4 vCPUs (Intel Xeon)."]}}